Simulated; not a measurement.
{"formula": "La8CoRhIr2", "space_group": "P2/m", "property": "Bader charges", "method": {"name": "r²SCAN, with Bader's analysis of the density", "program": "our DFT code", "known_error": "In our tests on over 100 crystals, our DFT code's and VASP's mean charges of an element differed by 0.01 e in the median, and by about 0.3 e at most, in perchlorates, where our DFT code's match a calculation with all the electrons."}, "notes": ["Sites are numbered by element in the order of the structure's list, and are given only where an element's atoms differ by 0.05 e or more.", "A Bader charge is not an oxidation state: in a salt it's usually smaller, and in an alloy it also counts how the atoms share the space.", "Our own script averages the atoms' charges, and gives any maximum of the density on a bond between two like atoms of a non-metal or metalloid to those atoms.", "Electrons between the atoms, as in an electride, count as an atom's unless the density has a maximum there.", "The values leave out spin–orbit coupling.", "The remaining notes are on the crystal's structure and ground state.", "r²SCAN puts the magnetic metals Cr, Fe and Co too low in energy beside many of their compounds, so one that has been made can seem unstable, most of all where that element is among its competing phases."], "structure": {"cell": {"a": 6.791, "b": 8.504, "c": 6.829, "beta": 91.46}, "sites": [["La", "2m", 0.2951, 0, 0.6846], ["La", "2n", 0.2965, 0.5, 0.6802], ["La", "4o", 0.1986, 0.2404, 0.1779], ["Co", "1a", 0, 0, 0], ["Rh", "1b", 0, 0.5, 0], ["Ir", "2l", 0.5, 0.2495, 0.5]], "relaxed_in": "r²SCAN", "starting_structure": "a calculated one from the Alexandria database"}, "values": {"mean_charges_e": {"La": 1.05, "Co": -1.84, "Rh": -2.07, "Ir": -2.25}, "charges_of_unlike_sites_e": {"La1": 1.05, "La2": 1.14, "La3": 1.0}, "mean_basin_volumes_Å3": {"La": 31.1, "Co": 30.4, "Rh": 37.5, "Ir": 38.6}}, "ground_state": {"method": "r²SCAN", "program": "our DFT code", "energy_above_hull_meV_per_atom": 46, "magnetic_order": "none"}, "run_times": {"this_property": ["Our DFT code, r²SCAN single point with Bader charges (12 atoms, 216 k-points): 32 s on 16 vCPUs (AMD EPYC)."]}}